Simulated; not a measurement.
{"conductor": "Nb (bcc)", "boundary": "Σ15 (5-12)[11-2] symmetric tilt boundary", "disorientation_deg": 48.2, "series": ["The resistance of grain boundaries in Nb (bcc): symmetric tilt about [11-2]", "The resistance of the Σ15 (5-12)[11-2] symmetric tilt boundary in cubic conductors"], "method": "Landauer transmission at zero bias between two semi-infinite perfect crystals, from plane-wave PAW DFT in our DFT code, in r²SCAN, PBEsol and LAK (the meta-GGA of Lebeda, Aschebrock and Kümmel), all on one structure. The junction's potential comes from a slab of 80 atoms, with about 15 Å or more of each crystal, k-points that span 38 Å or more, a Gaussian smearing of 0.1 eV and no search for lower electronic states. Each crystal's potential comes from a bulk run of its own. The plane waves fade out smoothly around 330 eV in r²SCAN, 300 eV in PBEsol and 570 eV in LAK. The conductance per area, G, is averaged over the electrons' energies at 300 K, with the atoms at rest, and is summed over 435 inequivalent k-points in r²SCAN, which the program refined. With G₁ and G₂ the perfect crystals' ballistic conductances, the specific resistance is 1/G − (1/G₁ + 1/G₂)/2, a formula that takes the arriving electrons' directions to be randomised. 1 fΩ m² is 10⁻¹⁵ Ω m². In r²SCAN, PBEsol and LAK we left out the program's second self-consistent run, at 300 K and on refined k-points.", "structure_found_by": "The clean boundary is flat, ordered and at 0 K. 1,341 trials on interatomic potentials, ranked by the learned potential PET-MAD, proposed its forms. r²SCAN relaxed the best in a periodic bicrystal, whose boundaries are about 12 Å apart, and this is the lowest that ended soundly, or the simplest that ties with it. It was then set between two perfect crystals at r²SCAN's lattice, which were held at the offset of that bicrystal's grains, and r²SCAN relaxed the 18 Å between them again, in a slab with about 7 Å or more of each.", "tests": "On 15 ordered grain boundaries in 11 conductors, 25 Å of each crystal in the slab changed the resistance by at most 0.5%. Relaxing a region about 10 Å thicker around each of those boundaries changed its resistance by at most 2%. As a second code, SIESTA with TBtrans repeated 200 of our smaller ordered boundaries in PBEsol, on the same structures and by the same formula. Of those, 95 had a guest, and 183 were drawn at random. It gave no result on 2 more. Our DFT code's whole resistance differed from SIESTA's by a median 1.3%, and by at most 20%.", "lab_check": "This method missed its lab check. As a share of what measured polycrystals show for each boundary crossed, which is itself uncertain by up to twofold, the median resistance of clean coincidence boundaries was about 90% in Al, 20% in Cu and 20% in Ni. Against less certain measurements it was about 50% in Au and 80% in Mo. Aluminium's coherent twin resisted 9 times as much as in its one measurement, in each of two programs. Earlier studies by this method missed too, as real boundaries in bulk metals resisted more than the calculated ones.", "results": {"r²SCAN": {"specific_resistance_fOhm_m2": 0.589, "conductance_per_fOhm_m2": 0.8988, "perfect_crystal's_ballistic_conductance_per_fOhm_m2": 1.91, "percent_of_channels_reflected": 52.9, "program's_estimate_of_the_k_sum's_error_in_the_conductance_percent": 0.7}, "PBEsol": {"specific_resistance_fOhm_m2": 0.573, "conductance_per_fOhm_m2": 0.9156, "perfect_crystal's_ballistic_conductance_per_fOhm_m2": 1.93, "percent_of_channels_reflected": 52.4, "program's_estimate_of_the_k_sum's_error_in_the_conductance_percent": 0.7}, "LAK": {"specific_resistance_fOhm_m2": 0.607, "conductance_per_fOhm_m2": 0.8789, "perfect_crystal's_ballistic_conductance_per_fOhm_m2": 1.88, "percent_of_channels_reflected": 53.3, "program's_estimate_of_the_k_sum's_error_in_the_conductance_percent": 0.7}}, "range_across_methods_as_percent_of_their_mean": 5.8, "resistivity_that_one_such_boundary_across_a_line_every_10_nm_would_add_uOhm_cm": {"r²SCAN": 5.89, "PBEsol": 5.73, "LAK": 6.07}, "copper_calculated_likewise": {"boundary": "Σ5 (210)[001] symmetric tilt boundary", "specific_resistance_fOhm_m2": {"r²SCAN": 0.142, "PBEsol": 0.14, "LAK": 0.146}, "this_boundary's_over_that": {"r²SCAN": 4.1, "PBEsol": 4.1, "LAK": 4.2}}, "the_boundary": {"about": "In r²SCAN, for the clean boundary in the periodic bicrystal. A bond joins atoms within 3.99 Å. An atom is disturbed if its neighbours lie, as a root mean square, over a tenth of the shortest bond from their places in either grain.", "lattice_constants_A": [3.303, 3.303, 3.303], "energy_J_m2": 1.251, "excess_volume_A3_per_A2": 0.19, "repeat's_area_A2": 29.9, "the_boundary's_plane_is": "a glide plane", "disturbed_atoms_per_nm2": 26.8, "net_bonds_missing_per_nm2": 6.7, "shortest_distances_A": {"bicrystal": {"Nb–Nb": 2.53}, "bulk": {"Nb–Nb": 2.86}}}, "its_electrons": {"method": "r²SCAN", "percent_reflected_at_0.15_eV_below_the_Fermi_level_at_it_and_0.15_eV_above": [54, 53, 53], "least_and_most_Bader_charge_e": {"between_the_crystals": {"Nb": [-0.16, 0.14]}, "in_the_lower_crystal": {"Nb": 0.0}}}, "structure": {"repeat_in_the_plane_A": [[4.0459, -3.6933, 0.0], [4.0459, 3.6933, 0.0]], "lower_crystal": {"fills_the_heights_below_A": 3.113, "vectors_A": [[4.0459, 3.6933, 0.0], [-4.0459, 3.6933, 0.0], [2.6972, 0.7387, 0.6031]], "atoms_A": [["Nb", 3.709, -1.293, 5.827]]}, "atoms_between_A": [["Nb", 5.056, -0.559, 3.424], ["Nb", 7.747, 0.178, 4.019], ["Nb", 2.362, 0.908, 4.627], ["Nb", 5.049, 1.645, 5.225], ["Nb", 3.709, -1.305, 5.838], ["Nb", 6.402, -0.57, 6.409], ["Nb", 1.002, 0.168, 7.046], ["Nb", 3.702, 0.897, 7.633], ["Nb", 2.377, -2.052, 8.261], ["Nb", 5.056, -1.375, 8.852], ["Nb", 3.696, 3.158, 9.399], ["Nb", 2.348, 0.131, 10.126], ["Nb", 5.006, 0.974, 10.472], ["Nb", 3.542, -2.172, 11.516], ["Nb", 6.289, -1.305, 11.657], ["Nb", 4.266, 0.542, 12.856], ["Nb", 1.519, -0.325, 12.997], ["Nb", 7.029, -0.873, 14.041], ["Nb", 4.371, -1.716, 14.387], ["Nb", 5.719, 1.312, 15.114], ["Nb", 3.033, 0.471, 15.661], ["Nb", 0.354, -0.206, 16.251], ["Nb", 5.725, -0.95, 16.88], ["Nb", 3.025, -1.678, 17.466], ["Nb", 4.379, 1.277, 18.104], ["Nb", 1.686, 0.542, 18.675], ["Nb", 7.072, -0.202, 19.288], ["Nb", 4.385, -0.939, 19.885], ["Nb", 5.724, 2.024, 20.494], ["Nb", 3.033, 1.288, 21.089]], "upper_crystal": {"fills_the_heights_above_A": 21.4, "vectors_A": [[-4.0459, -3.6933, 0.0], [4.0459, -3.6933, 0.0], [-2.6972, -0.7387, 0.6031]], "atoms_A": [["Nb", 4.383, 1.293, 18.083]]}}, "run_times": ["r²SCAN relaxation between two leads, in our DFT code (54 atoms): 46 s on 32 vCPUs (AMD EPYC).", "r²SCAN transmission in our DFT code (80 atoms): 418 s on 32 vCPUs (AMD EPYC 9755).", "PBEsol transmission in our DFT code (80 atoms): 558 s on 32 vCPUs (AMD EPYC 9755).", "LAK transmission in our DFT code (80 atoms): 723 s on 32 vCPUs (AMD EPYC 9755)."]}